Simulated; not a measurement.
{"molecule": "TaCl3(OMe)", "what": "The cross section and rate for the ionisation of trichloro(methoxo)tantalum by electrons, with its polarisability, in the gas", "formula": "CH3Cl3OTa", "ligands": {"OMe": "methoxo"}, "about": "Each species is calculated as one molecule in vacuum, in its lowest form found. Molecules are chosen to fill series, and some have never been made.", "series": ["The ions of MCl3(OMe), in the gas", "The ions of TaCl3X, in the gas", "The ions of TaClₙ(OMe), in the gas", "The ions of TaCl₄₋ₙ(OMe)ₙ, in the gas"], "method": {"structure": "The lowest form found of the neutral, a doublet, from starts that the learned potential OrbMol-v2 proposed. It was relaxed in ωB97X-D3(BJ), in PySCF.", "cross_section": "The binary-encounter-Bethe (BEB) model of Kim and Rudd (Phys. Rev. A 50, 3954), a formula with no fitted constant, on the binding and kinetic energies of Hartree–Fock orbitals from PySCF 2.15.1. Those are in def2-TZVP. The level with the largest share (95%) of the orbital that ωB97X-D3(BJ)'s ion lacks is moved to ωB97M-V's vertical ionisation energy, as is any that lies above that, and the others keep Hartree–Fock's energies, which are often too deep. The rates depend strongly on those levels, so they're rougher than the peak. It's the total over all the ions that a collision gives, but leaves out excitation followed by autoionisation. Orbitals of like energies are listed together. Atoms beyond Ne have that basis uncontracted, and SBKJC core potentials, after Huo and Kim (Chem. Phys. Lett. 319, 576). Ionisation from those cores is left out.", "on_G₀W₀'s_levels": "The same sum, on ωB97X-D3(BJ)'s orbitals in that basis, with their binding energies from PySCF's G₀W₀ (density-fitted, by analytic continuation), and with no level moved. Each estimates a band of the photoelectron spectrum, without spin–orbit coupling, though beyond about 20 eV a real band often breaks up into satellites. Levels that DFT puts deeper than 40 eV only keep DFT's energies, and are marked so. A level's make-up is Löwdin's, in the free atoms' orbitals. Each spin has levels of its own, which only roughly stand for the ion's multiplets.", "dipole_and_polarisability": "ωB97M-V without its VV10 term, in PySCF, with all electrons in x2c-TZVPPall and diffuse functions. The polarisability is the electronic part alone, from the dipole in small static fields."}, "checks_against_measurements": ["On 1 measured peak cross section of a transition metal's compound, BEB on Hartree–Fock's levels is off by 0.30 Å² (2.0%), but that is too few to judge. BEB on G₀W₀'s levels is off by 9.7%.", "The rates, and the cross sections away from the peak, aren't checked.", "On 23 measured first photoelectron bands of transition metals' compounds (mostly closed shells), G₀W₀ is off by a mean of 0.25 eV (2.6%) and at most 0.7 eV, which passes the limit of 5% that was set beforehand. Their deeper levels aren't checked.", "On 16 measured polarisabilities (of hydrides, halides, three metallocenes and OsO4), ωB97M-V is off by a mean of 0.31 Å³ (3.6%), which passes the limit of 6% that was set beforehand, as do its trends. It had no case like this one, so this counts as unchecked."], "vertical_ionisation_energy_eV": {"ωB97M-V": 7.36, "PBE0-D3(BJ)": 7.24, "r²SCAN-D4": 7.12, "B2GP-PLYP-D3(BJ)": 7.08, "CCSD(T)": 7.16}, "Hartree–Fock_orbitals_[binding_eV,kinetic_eV,electrons]": [[9.2, 41.9, 1, "moved to the ionisation energy"], [12.3, 25.3, 2], [12.6, 25.9, 2], [12.6, 30.3, 2], [13.1, 22.8, 1], [13.3, 26.7, 2], [13.5, 28.9, 2], [13.9, 27.8, 2], [13.9, 38.5, 1], [14.1, 26.0, 1], [14.3, 33.2, 3], [14.4, 29.0, 2], [15.0, 24.8, 2], [18.1, 37.6, 4], [18.6, 49.1, 2], [26.0, 44.4, 2], [29.4, 15.7, 6], [37.1, 72.3, 2], [50.1, 47.0, 1], [51.4, 46.2, 2], [52.5, 46.1, 3], [90.5, 36.0, 2], [307.8, 436.0, 2], [560.6, 794.4, 2]], "BEB_cross_section_Å²": {"8 eV": 0.0714, "10 eV": 0.304, "12 eV": 0.509, "15 eV": 1.91, "20 eV": 5.86, "30 eV": 11.4, "50 eV": 15.9, "70 eV": 17.0, "100 eV": 16.6, "200 eV": 13.2, "500 eV": 7.79, "1000 eV": 4.73}, "its_peak": {"eV": 76, "Å²": 17.0}, "BEB_rate_coefficient_for_Maxwellian_electrons_m³_per_s": {"kT = 2 eV": {"value": 4.5e-16, "with_the_methods'_highest_and_lowest_ionisation_energies": [4.5e-16, 5.1e-16]}, "kT = 3 eV": {"value": 3.2e-15, "with_the_methods'_highest_and_lowest_ionisation_energies": [3.2e-15, 3.4e-15]}, "kT = 5 eV": {"value": 2.1e-14, "with_the_methods'_highest_and_lowest_ionisation_energies": [2.1e-14, 2.2e-14]}, "kT = 10 eV": {"value": 1.1e-13, "with_the_methods'_highest_and_lowest_ionisation_energies": [1.1e-13, 1.1e-13]}}, "on_G₀W₀'s_levels": {"G₀W₀_levels_[binding_eV,kinetic_eV,electrons,make-up]": [[7.2, 41.3, 1, "61% Ta 5d, 25% Cl 3p"], [11.4, 27.7, 2, "92% Cl 3p"], [11.6, 33.8, 2, "72% Cl 3p, 20% O 2p"], [11.7, 28.9, 2, "85% Cl 3p"], [12.2, 24.3, 1, "82% Cl 3p"], [12.2, 31.2, 2, "70% Cl 3p"], [12.4, 30.1, 2, "70% Cl 3p"], [12.6, 23.7, 1, "79% Cl 3p"], [12.8, 34.1, 2, "48% Cl 3p, 23% O 2p"], [13.0, 26.2, 2, "80% Cl 3p"], [13.3, 29.6, 4, "59% Cl 3p"], [13.9, 24.8, 2, "78% Cl 3p"], [16.6, 35.9, 4, "42% C 2p, 30% O 2p"], [17.0, 50.9, 2, "49% O 2p, 24% C 2p"], [23.2, 46.6, 2, "37% C 2s, 29% H 1s"], [24.6, 15.8, 6, "90% Cl 3s"], [31.6, 72.5, 2, "65% O 2s"], [46.1, 46.5, 2, "98% Ta 5p", "DFT's"], [46.9, 46.1, 4, "97% Ta 5p", "DFT's"], [81.0, 36.5, 2, "98% Ta 5s", "DFT's"], [281.7, 435.6, 2, "99% C 1s", "DFT's"], [524.3, 793.8, 2, "100% O 1s", "DFT's"]], "BEB_cross_section_Å²": {"8 eV": 0.0943, "10 eV": 0.34, "12 eV": 0.672, "15 eV": 3.12, "20 eV": 7.74, "30 eV": 13.9, "50 eV": 18.8, "70 eV": 19.7, "100 eV": 19.1, "200 eV": 15.0, "500 eV": 8.72, "1000 eV": 5.26}, "its_peak": {"eV": 72, "Å²": 19.7}, "BEB_rate_coefficient_for_Maxwellian_electrons_m³_per_s": {"kT = 2 eV": 6.2e-16, "kT = 3 eV": 4.4e-15, "kT = 5 eV": 2.8e-14, "kT = 10 eV": 1.4e-13}, "agreement": "Its first level, at 7.21 eV, is 2% below ωB97M-V's vertical ionisation energy without its spin–orbit shift. Its peak is 16% above that on Hartree–Fock's levels, and its rate at kT = 3 eV is 38% above theirs."}, "in_ωB97M-V": {"dipole_moment_D": 3.75, "mean_polarisability_Å³": 15.5}, "atoms_in_ωB97X-D3(BJ)_Å": "Ta 0.000 0.000 0.000; Cl 1.812 -0.124 -1.408; Cl 0.340 2.089 0.906; Cl -0.305 -1.221 1.923; C -2.554 -0.555 -1.801; O -1.348 -0.663 -1.075; H -2.971 0.449 -1.697; H -3.265 -1.289 -1.417; H -2.351 -0.760 -2.854", "run_times": ["ωB97X-D3(BJ) relaxations of a neutral species, with its vibrations, and its single points in four functionals and with spin–orbit coupling, and its ions at that structure, its Hartree–Fock orbitals and its dipole in small fields, in PySCF (9 atoms): 1,449 s on 8 vCPUs (AMD EPYC).", "ωB97X-D3(BJ) single points of a neutral and its cation, with the neutral's Hartree–Fock orbitals and G0W0 levels, in PySCF (9 atoms): 142 s on 8 vCPUs (AMD EPYC)."]}